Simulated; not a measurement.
{"formula": "Ca5Sb3", "space_group": "P6_3/mcm", "property": "surface energy and work function", "of": {"face": "(1 0 -1 1)", "terminations": ["CaSb, with Ca at 0.43 Å beneath it as cut", "Ca, with Sb at 0.15 Å beneath it as cut"]}, "method": {"name": "r²SCAN+rVV10 on a slab", "program": "dft", "known_error": "In our r²SCAN tests on four faces of Fe and Ni, work functions were 0.25 to 1.0 eV too low, and Fe's mean surface energy matched measurement; other magnets' are untested."}, "notes": ["The slab was started in the crystal's magnetic order, and no other was tried at the face.", "The surface stress is rough: in our test on one face of a metal, it went from 0.8 to 1.9 N/m with the mesh and the thickness.", "The cut breaks 19.1 Ca–Sb (3.08 to 3.68 Å) and 12.8 Ca–Ca (3.47 to 3.93 Å) bonds per nm², for the two new faces together.", "The slab's two sides differ, so its energy and stress are their means, and any pair of numbers is in the order of the terminations.", "The slab is bare and stoichiometric. A learned potential (PET-OMat) chose its cut and starting positions, from which r²SCAN+rVV10 relaxed it, with its middle held. A reconstruction may have been missed, and no other thickness was tried.", "The values leave out spin–orbit coupling.", "The remaining notes are on the crystal's structure and ground state.", "A real form can lie above another if it is made at high pressure or temperature. DFT can also misrank two forms, as r²SCAN puts rutile above anatase, and hcp Co above bcc.", "r²SCAN+rVV10 can give a metal moments that are too large, or that the real one lacks, and can choose the wrong order."], "caution": "Some of these results are doubtful; see the notes after them.", "structure": {"cell": {"a": 9.012, "c": 6.939}, "sites": [["Ca", "4d", "1/3", "2/3", 0], ["Ca", "6g", 0.2519, 0, 0.25], ["Sb", "6g", 0.6114, 0, 0.25]], "relaxed_in": "r²SCAN+rVV10", "starting_structure": "a measured one from the Crystallography Open Database", "slab": {"atoms": 32, "thickness_A": 10.4, "surface_cell": {"a": 9.01, "b": 11.37, "gamma": 66.7}}}, "values": {"mean_surface_energy_J_per_m2": 0.83, "work_function_eV": null, "mean_tensile_surface_stress_averaged_over_directions_N_per_m": -0.1, "outer_atoms_move_out_from_slab_middle_A": [{"Ca": -0.39, "Sb": -0.02}, {"Ca": 0.03}]}, "ground_state": {"method": "r²SCAN+rVV10", "program": "dft", "energy_above_hull_meV_per_atom": 9, "magnetic_order": "ferromagnetic", "kind_of_order_is_decided_in_this_method": false}, "notes_on_the_results": {"notes": ["The crystal has next to no gap, but the slab has one of 0.36 eV, and its Fermi level is taken at the middle of that. So its levels are unreliable, and aren't given as values.", "Another cut of this face gives 0.81 J/m².", "The remaining notes are on the crystal's structure and ground state.", "The crystal lies 9 meV per atom above another structure of this formula, one from the Materials Project in space group Pnma.", "The magnetic order is undecided, since a rougher run with opposed spins, which are slight within the atomic spheres, ended near or below parallel spins and wasn't followed up.", "The ground state's bands, in r²SCAN+rVV10, touch or overlap only slightly, and that functional can close a real gap."]}, "run_times": {"this_property": ["The learned potential PET-OMat, first guess at the structure, which DFT may not use (16 atoms): 9 s on 4 vCPUs (Intel Xeon).", "The learned potential PET-OMat, screening and relaxations of candidate slabs, 3 runs (at most 96 atoms): from 74 s (1 face) to 2.9 min (12 faces) on 16 vCPUs, summing to 5.6 min.", "r²SCAN+rVV10 relaxation in a fixed cell, 6 runs (32 atoms, spin-polarised, cell with vacuum): from 69 s (16 k-points, 5 steps) to 5.0 min (16 k-points, 6 steps) on 16 vCPUs (AMD EPYC), summing to 16 min.", "r²SCAN+rVV10 single point, 8 runs (spin-polarised): from 27 s (16 atoms, 360 k-points) to 7.4 min (32 atoms, 30 k-points, cell with vacuum) on 16 vCPUs (AMD EPYC), summing to 20 min.", "r²SCAN+rVV10 single point with band energies (32 atoms, 30 k-points, bands at 14 k-points, spin-polarised, cell with vacuum): 5.8 min on 16 vCPUs (AMD EPYC).", "Together these used 13 vCPU-hours.", "These runs were for 5 cuts of its faces together."]}}